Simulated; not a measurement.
{"material": "amorphous CaHfO₃ on 4H-SiC", "family": "amorphous insulators on GaN and silicon carbide", "design": {"channel": "4H-SiC", "host": "Ca", "guest": "Hf", "share": 0.5, "nitrogen": 0}, "what": "one periodic stack of amorphous CaHfO₃ and 4H-SiC(0001), with two interfaces", "formula": "Ca19Hf19C120H24O69Si120", "method": "Quenched from the melt with the learned potential PET-MAD, and partly relaxed in r²SCAN with the channel's inner planes held. The barriers use this stack's line-up, HSE06 edges for the channel, and dielectric-dependent PBE0 edges for the vibrating glass. The channel is two mirrored halves, whose backs are capped with hydrogen and face each other across a gap.", "check_against_measurements": {"summary": "Barriers for holes were compared with 18 photoemission values from three groups, mostly of simple oxides on GaN. A change of insulator within one group's values was 0.63 eV off, against 1.03 eV for predicting no change, but among the metal oxides alone it was hardly better than predicting no change. Barriers for electrons failed the same check (1.6 eV off, no better than no change), and oxynitrides, the interface's own dipole and the other properties are unchecked.", "properties": {"barrier for holes": {"bar": "missed, with an error in a change of 0.63 eV, where 0.5 was allowed and predicting no change gives 1.03", "least_change_taken_as_resolved": "0.65 eV"}}, "failed": {"barrier for electrons": "an error in a change of 1.63 eV, against a bar of 0.50 and 1.60 for predicting no change"}}, "known_limit": "Against 12 measured cases on GaN and SiC, ten of this method's conduction edges were within about 0.8 eV, as often high as low. MgO's was about 3 eV too low, and that of an oxide of Al and Ti 1.5 eV too high. So a change in the barrier for electrons between insulators was no better than predicting none.", "caveats": ["By our own rule, a cell is partly crystallised if its cations' strongest Bragg peak is over half a perfect crystal's. Glassy ones have 0.15 to 0.4 of it, and some lie between.", "The hybrid's gaps of these glasses can miss those of real films by about 2 eV either way. Silica's is 9.9 eV against a measured 8.9 (Afanas'ev and Stesmans, 2000), and MgO's barriers on GaN are 2.3 eV for holes and 0.1 for electrons, against a measured 1.2 and 2.8 (Supardan and colleagues, 2019)."], "against_photoemission": "This very pair wasn't compared. In the check's Al₂Hf₂O₇ on 4H-SiC, the insulator's conduction edge over the channel's valence edge is 0.24 eV below one group's measured value, and the barrier for holes is 1.01 eV above one group's measured value. In the check's HfO₂ on 4H-SiC, the insulator's conduction edge over the channel's valence edge is 0.23 eV above one group's measured value, and the barrier for holes is 0.57 eV above one group's measured value. This design may miss by another amount.", "quench_ps": 13.8, "partly_crystallised": false, "strongest_bragg_peak_of_the_cations": 0.363, "barriers_ev": {"electrons": 0.66, "holes": 2.147}, "r2scan_gap_at_one_k_point_ev": 1.92, "largest_force_left_ev_angstrom": 0.042, "structure_from_learned_potential": {"lattice_angstrom": [[9.228, 5.328, 0.0], [-9.228, 5.328, 0.0], [0.0, 0.0, 47.22]], "sites_fractional": [["Si", 0.0017, 0.5028, 0.5828], ["Si", 0.1649, 0.8338, 0.5815], ["Si", 0.9959, 0.0021, 0.5794], ["Si", 0.1623, 0.3306, 0.5823], ["Si", 0.3367, 0.6727, 0.5832], ["Si", 0.3254, 0.1641, 0.5801], ["Si", 0.4971, 0.4983, 0.5716], ["Si", 0.6652, 0.8361, 0.5812], ["Si", 0.4948, 0.0038, 0.5813], ["Si", 0.6643, 0.3315, 0.5809], ["Si", 0.8284, 0.6625, 0.5823], ["Si", 0.8316, 0.1663, 0.5811], ["C", 0.168, 0.6676, 0.5681], ["C", 0.3292, 0.0005, 0.5667], ["C", 0.1637, 0.1684, 0.5665], ["C", 0.3295, 0.5001, 0.5686], ["C", 0.499, 0.8369, 0.5679], ["C", 0.4973, 0.3306, 0.5666], ["C", 0.6648, 0.667, 0.567], ["C", 0.8296, 0.0004, 0.5665], ["C", 0.6652, 0.1666, 0.5674], ["C", 0.832, 0.4991, 0.5682], ["C", 0.9953, 0.8315, 0.568], ["C", 0.9991, 0.3345, 0.5681], ["Si", 0.1671, 0.6671, 0.528], ["Si", 0.3322, 0.9994, 0.5272], ["Si", 0.1657, 0.1667, 0.527], ["Si", 0.3313, 0.5001, 0.5269], ["Si", 0.4995, 0.8346, 0.5278], ["Si", 0.4998, 0.332, 0.5262], ["Si", 0.6676, 0.6677, 0.5264], ["Si", 0.8323, 0.0004, 0.527], ["Si", 0.6669, 0.1665, 0.5274], ["Si", 0.834, 0.5, 0.5279], ["Si", 0.9993, 0.8326, 0.5277], ["Si", 0.9995, 0.3334, 0.5278], ["C", 0.1667, 0.5, 0.5138], ["C", 0.3333, 0.8333, 0.5138], ["C", 0.1667, 1.0, 0.5138], ["C", 0.3333, 0.3333, 0.5138], ["C", 0.5, 0.6667, 0.5138], ["C", 0.5, 0.1667, 0.5138], ["C", 0.6667, 0.5, 0.5138], ["C", 0.8333, 0.8333, 0.5138], ["C", 0.6667, 1.0, 0.5138], ["C", 0.8333, 0.3333, 0.5138], ["C", 0.0, 0.6667, 0.5138], ["C", 0.0, 0.1667, 0.5138], ["Si", 0.1667, 0.5, 0.4737], ["Si", 0.3333, 0.8333, 0.4737], ["Si", 0.1667, 1.0, 0.4737], ["Si", 0.3333, 0.3333, 0.4737], ["Si", 0.5, 0.6667, 0.4737], ["Si", 0.5, 0.1667, 0.4737], ["Si", 0.6667, 0.5, 0.4737], ["Si", 0.8333, 0.8333, 0.4737], ["Si", 0.6667, 1.0, 0.4737], ["Si", 0.8333, 0.3333, 0.4737], ["Si", 0.0, 0.6667, 0.4737], ["Si", 0.0, 0.1667, 0.4737], ["C", 0.1667, 0.6667, 0.4604], ["C", 0.3333, 0.0, 0.4604], ["C", 0.1667, 0.1667, 0.4604], ["C", 0.3333, 0.5, 0.4604], ["C", 0.5, 0.8333, 0.4604], ["C", 0.5, 0.3333, 0.4604], ["C", 0.6667, 0.6667, 0.4604], ["C", 0.8333, 0.0, 0.4604], ["C", 0.6667, 0.1667, 0.4604], ["C", 0.8333, 0.5, 0.4604], ["C", 0.0, 0.8333, 0.4604], ["C", 0.0, 0.3333, 0.4604], ["Si", 0.1667, 0.6667, 0.4204], ["Si", 0.3333, 0.0, 0.4204], ["Si", 0.1667, 0.1667, 0.4204], ["Si", 0.3333, 0.5, 0.4204], ["Si", 0.5, 0.8333, 0.4204], ["Si", 0.5, 0.3333, 0.4204], ["Si", 0.6667, 0.6667, 0.4204], ["Si", 0.8333, 0.0, 0.4204], ["Si", 0.6667, 0.1667, 0.4204], ["Si", 0.8333, 0.5, 0.4204], ["Si", 0.0, 0.8333, 0.4204], ["Si", 0.0, 0.3333, 0.4204], ["C", 1.0, 0.5, 0.4072], ["C", 0.1667, 0.8333, 0.4072], ["C", 0.0, 0.0, 0.4072], ["C", 0.1667, 0.3333, 0.4072], ["C", 0.3333, 0.6667, 0.4072], ["C", 0.3333, 0.1667, 0.4072], ["C", 0.5, 0.5, 0.4072], ["C", 0.6667, 0.8333, 0.4072], ["C", 0.5, 1.0, 0.4072], ["C", 0.6667, 0.3333, 0.4072], ["C", 0.8333, 0.6667, 0.4072], ["C", 0.8333, 0.1667, 0.4072], ["Si", 1.0, 0.5, 0.3671], ["Si", 0.1667, 0.8333, 0.3671], ["Si", 0.0, 0.0, 0.3671], ["Si", 0.1667, 0.3333, 0.3671], ["Si", 0.3333, 0.6667, 0.3671], ["Si", 0.3333, 0.1667, 0.3671], ["Si", 0.5, 0.5, 0.3671], ["Si", 0.6667, 0.8333, 0.3671], ["Si", 0.5, 1.0, 0.3671], ["Si", 0.6667, 0.3333, 0.3671], ["Si", 0.8333, 0.6667, 0.3671], ["Si", 0.8333, 0.1667, 0.3671], ["C", 0.1667, 0.6667, 0.3537], ["C", 0.3333, 0.0, 0.3537], ["C", 0.1667, 0.1667, 0.3537], ["C", 0.3333, 0.5, 0.3537], ["C", 0.5, 0.8333, 0.3537], ["C", 0.5, 0.3333, 0.3537], ["C", 0.6667, 0.6667, 0.3537], ["C", 0.8333, 0.0, 0.3537], ["C", 0.6667, 0.1667, 0.3537], ["C", 0.8333, 0.5, 0.3537], ["C", 0.0, 0.8333, 0.3537], ["C", 0.0, 0.3333, 0.3537], ["H", 0.1667, 0.6667, 0.3311], ["H", 0.3333, 0.0, 0.3311], ["H", 0.1667, 0.1667, 0.3311], ["H", 0.3333, 0.5, 0.3311], ["H", 0.5, 0.8333, 0.3311], ["H", 0.5, 0.3333, 0.3311], ["H", 0.6667, 0.6667, 0.3311], ["H", 0.8333, 0.0, 0.3311], ["H", 0.6667, 0.1667, 0.3311], ["H", 0.8333, 0.5, 0.3311], ["H", 0.0, 0.8333, 0.3311], ["H", 0.0, 0.3333, 0.3311], ["Si", 0.0117, 0.5009, 0.9991], ["Si", 0.1657, 0.8322, 0.9989], ["Si", 0.9945, 0.9943, 0.9991], ["Si", 0.17, 0.3298, 0.0002], ["Si", 0.3427, 0.6726, 0.0014], ["Si", 0.3366, 0.1669, 0.0006], ["Si", 0.5048, 0.4998, 0.0015], ["Si", 0.6702, 0.8332, 0.0005], ["Si", 0.5028, 0.0, 0.0001], ["Si", 0.6667, 0.3315, 0.998], ["Si", 0.8323, 0.6658, 0.9987], ["Si", 0.8371, 0.1662, 0.0002], ["C", 0.1721, 0.6695, 0.0132], ["C", 0.3339, 0.9985, 0.0127], ["C", 0.1657, 0.1614, 0.0128], ["C", 0.3362, 0.4998, 0.0133], ["C", 0.5066, 0.8367, 0.0142], ["C", 0.5033, 0.3327, 0.0138], ["C", 0.6692, 0.6668, 0.0137], ["C", 0.834, 0.9994, 0.0137], ["C", 0.6696, 0.1683, 0.0125], ["C", 0.8373, 0.4991, 0.0107], ["C", 0.9987, 0.8308, 0.0127], ["C", 0.0038, 0.3322, 0.0134], ["Si", 0.1673, 0.6673, 0.0532], ["Si", 0.333, 0.9994, 0.053], ["Si", 0.1659, 0.1653, 0.0531], ["Si", 0.3336, 0.4998, 0.0534], ["Si", 0.5013, 0.8342, 0.0537], ["Si", 0.5009, 0.3332, 0.0535], ["Si", 0.6675, 0.667, 0.0535], ["Si", 0.8335, 0.9999, 0.0534], ["Si", 0.6672, 0.1673, 0.0529], ["Si", 0.834, 0.4998, 0.0522], ["Si", 0.9996, 0.8328, 0.0529], ["Si", 0.0006, 0.3332, 0.0533], ["C", 0.1667, 0.5, 0.0665], ["C", 0.3333, 0.8333, 0.0665], ["C", 0.1667, 1.0, 0.0665], ["C", 0.3333, 0.3333, 0.0665], ["C", 0.5, 0.6667, 0.0665], ["C", 0.5, 0.1667, 0.0665], ["C", 0.6667, 0.5, 0.0665], ["C", 0.8333, 0.8333, 0.0665], ["C", 0.6667, 1.0, 0.0665], ["C", 0.8333, 0.3333, 0.0665], ["C", 0.0, 0.6667, 0.0665], ["C", 0.0, 0.1667, 0.0665], ["Si", 0.1667, 0.5, 0.1066], ["Si", 0.3333, 0.8333, 0.1066], ["Si", 0.1667, 1.0, 0.1066], ["Si", 0.3333, 0.3333, 0.1066], ["Si", 0.5, 0.6667, 0.1066], ["Si", 0.5, 0.1667, 0.1066], ["Si", 0.6667, 0.5, 0.1066], ["Si", 0.8333, 0.8333, 0.1066], ["Si", 0.6667, 1.0, 0.1066], ["Si", 0.8333, 0.3333, 0.1066], ["Si", 0.0, 0.6667, 0.1066], ["Si", 0.0, 0.1667, 0.1066], ["C", 0.1667, 0.6667, 0.12], ["C", 0.3333, 0.0, 0.12], ["C", 0.1667, 0.1667, 0.12], ["C", 0.3333, 0.5, 0.12], ["C", 0.5, 0.8333, 0.12], ["C", 0.5, 0.3333, 0.12], ["C", 0.6667, 0.6667, 0.12], ["C", 0.8333, 0.0, 0.12], ["C", 0.6667, 0.1667, 0.12], ["C", 0.8333, 0.5, 0.12], ["C", 0.0, 0.8333, 0.12], ["C", 0.0, 0.3333, 0.12], ["Si", 0.1667, 0.6667, 0.16], ["Si", 0.3333, 0.0, 0.16], ["Si", 0.1667, 0.1667, 0.16], ["Si", 0.3333, 0.5, 0.16], ["Si", 0.5, 0.8333, 0.16], ["Si", 0.5, 0.3333, 0.16], ["Si", 0.6667, 0.6667, 0.16], ["Si", 0.8333, 0.0, 0.16], ["Si", 0.6667, 0.1667, 0.16], ["Si", 0.8333, 0.5, 0.16], ["Si", 0.0, 0.8333, 0.16], ["Si", 0.0, 0.3333, 0.16], ["C", 1.0, 0.5, 0.1732], ["C", 0.1667, 0.8333, 0.1732], ["C", 0.0, 0.0, 0.1732], ["C", 0.1667, 0.3333, 0.1732], ["C", 0.3333, 0.6667, 0.1732], ["C", 0.3333, 0.1667, 0.1732], ["C", 0.5, 0.5, 0.1732], ["C", 0.6667, 0.8333, 0.1732], ["C", 0.5, 1.0, 0.1732], ["C", 0.6667, 0.3333, 0.1732], ["C", 0.8333, 0.6667, 0.1732], ["C", 0.8333, 0.1667, 0.1732], ["Si", 1.0, 0.5, 0.2133], ["Si", 0.1667, 0.8333, 0.2133], ["Si", 0.0, 0.0, 0.2133], ["Si", 0.1667, 0.3333, 0.2133], ["Si", 0.3333, 0.6667, 0.2133], ["Si", 0.3333, 0.1667, 0.2133], ["Si", 0.5, 0.5, 0.2133], ["Si", 0.6667, 0.8333, 0.2133], ["Si", 0.5, 1.0, 0.2133], ["Si", 0.6667, 0.3333, 0.2133], ["Si", 0.8333, 0.6667, 0.2133], ["Si", 0.8333, 0.1667, 0.2133], ["C", 0.1667, 0.6667, 0.2266], ["C", 0.3333, 0.0, 0.2266], ["C", 0.1667, 0.1667, 0.2266], ["C", 0.3333, 0.5, 0.2266], ["C", 0.5, 0.8333, 0.2266], ["C", 0.5, 0.3333, 0.2266], ["C", 0.6667, 0.6667, 0.2266], ["C", 0.8333, 0.0, 0.2266], ["C", 0.6667, 0.1667, 0.2266], ["C", 0.8333, 0.5, 0.2266], ["C", 0.0, 0.8333, 0.2266], ["C", 0.0, 0.3333, 0.2266], ["H", 0.1667, 0.6667, 0.2493], ["H", 0.3333, 0.0, 0.2493], ["H", 0.1667, 0.1667, 0.2493], ["H", 0.3333, 0.5, 0.2493], ["H", 0.5, 0.8333, 0.2493], ["H", 0.5, 0.3333, 0.2493], ["H", 0.6667, 0.6667, 0.2493], ["H", 0.8333, 0.0, 0.2493], ["H", 0.6667, 0.1667, 0.2493], ["H", 0.8333, 0.5, 0.2493], ["H", 0.0, 0.8333, 0.2493], ["H", 0.0, 0.3333, 0.2493], ["O", 0.8224, 0.7854, 0.9098], ["Ca", 0.8247, 0.3542, 0.6448], ["O", 0.9534, 0.5351, 0.85], ["Hf", 0.8057, 0.0165, 0.9343], ["O", 0.3276, 0.1719, 0.6141], ["O", 0.6426, 0.4957, 0.9145], ["O", 0.9351, 0.2579, 0.6712], ["Ca", 0.1924, 0.78, 0.7623], ["O", 0.2737, 0.9824, 0.7284], ["Hf", 0.4422, 0.8629, 0.9327], ["O", 0.566, 0.2431, 0.7201], ["O", 0.6341, 0.9977, 0.7143], ["O", 0.9611, 0.9064, 0.7268], ["O", 0.9498, 0.5916, 0.9124], ["Ca", 0.1876, 0.6888, 0.6457], ["O", 0.4046, 0.5096, 0.9221], ["O", 0.3618, 0.8075, 0.6808], ["O", 0.2685, 0.6927, 0.9191], ["Ca", 0.197, 0.3081, 0.8832], ["Hf", 0.4683, 0.1749, 0.6426], ["O", 0.5232, 0.5021, 0.9666], ["O", 0.843, 0.163, 0.9655], ["O", 0.8192, 0.9932, 0.8498], ["Ca", 0.1277, 0.5868, 0.8836], ["O", 0.3221, 0.07, 0.6749], ["O", 0.2138, 0.8201, 0.8615], ["Ca", 0.8625, 0.3547, 0.9346], ["O", 0.1577, 0.3238, 0.617], ["O", 0.586, 0.7266, 0.673], ["Hf", 0.4944, 0.3374, 0.9381], ["O", 0.0052, 0.5075, 0.6172], ["O", 0.3919, 0.1936, 0.7931], ["O", 0.9672, 0.656, 0.7484], ["O", 0.9729, 0.9823, 0.9643], ["O", 0.569, 0.9852, 0.7984], ["O", 0.7473, 0.1347, 0.913], ["Hf", 0.0726, 0.7377, 0.8315], ["Hf", 0.8245, 0.0812, 0.8075], ["Ca", 0.7738, 0.233, 0.7062], ["O", 0.5911, 0.1221, 0.6688], ["O", 0.5015, 0.994, 0.9659], ["Hf", 0.6234, 0.6627, 0.9333], ["O", 0.9752, 0.0857, 0.9072], ["Ca", 0.4469, 0.6541, 0.7116], ["O", 0.6454, 0.7838, 0.7475], ["O", 0.1464, 0.0822, 0.8594], ["O", 0.8142, 0.237, 0.8308], ["Ca", 0.9974, 0.1145, 0.7517], ["Hf", 0.0189, 0.4129, 0.8239], ["O", 0.3535, 0.2157, 0.9065], ["Hf", 0.4262, 0.0506, 0.8108], ["Ca", 0.6622, 0.0797, 0.8701], ["O", 0.676, 0.8298, 0.9654], ["Ca", 0.5844, 0.6026, 0.6365], ["O", 0.0975, 0.6046, 0.8028], ["O", 0.3942, 0.8208, 0.742], ["O", 0.7433, 0.6421, 0.7083], ["O", 0.7963, 0.1135, 0.7647], ["Hf", 0.9417, 0.9439, 0.8745], ["O", 0.921, 0.7762, 0.8494], ["O", 0.8073, 0.6547, 0.6164], ["Ca", 0.8298, 0.7604, 0.7624], ["O", 0.9236, 0.9657, 0.7916], ["Hf", 0.5979, 0.9313, 0.7549], ["O", 0.8217, 0.6707, 0.9635], ["Hf", 0.2263, 0.5076, 0.9409], ["O", 0.8389, 0.1677, 0.6162], ["O", 0.461, 0.4481, 0.722], ["O", 0.0638, 0.7912, 0.6802], ["O", 0.666, 0.8256, 0.615], ["O", 0.1817, 0.3289, 0.9657], ["Ca", 0.7726, 0.8737, 0.6985], ["O", 0.3486, 0.183, 0.9661], ["O", 0.3518, 0.6777, 0.6174], ["O", 0.2129, 0.9087, 0.8049], ["O", 0.161, 0.4381, 0.8515], ["O", 0.1487, 0.8261, 0.9643], ["Hf", 0.9895, 0.76, 0.9345], ["O", 0.9938, 0.0179, 0.6134], ["Ca", 0.5449, 0.8858, 0.6458], ["Hf", 0.5995, 0.4238, 0.6997], ["O", 0.0416, 0.4996, 0.9652], ["O", 0.8264, 0.4569, 0.691], ["O", 0.997, 0.0234, 0.6702], ["O", 0.6449, 0.3183, 0.615], ["O", 0.3642, 0.686, 0.9671], ["Hf", 0.1394, 0.0178, 0.7008], ["O", 0.1622, 0.8337, 0.6156], ["O", 0.4588, 0.1037, 0.8505], ["O", 0.6039, 0.8365, 0.9166], ["O", 0.034, 0.2477, 0.802], ["O", 0.4861, 0.0176, 0.6156], ["Hf", 0.9996, 0.1735, 0.6416], ["O", 0.5324, 0.3784, 0.6602], ["O", 0.6529, 0.3265, 0.9626], ["O", 0.44, 0.9943, 0.9037], ["Ca", 0.1564, 0.1225, 0.9384], ["Hf", 0.298, 0.0236, 0.8823], ["Ca", 0.8004, 0.5761, 0.8779], ["O", 0.0858, 0.3951, 0.9117], ["Ca", 0.149, 0.1057, 0.8116], ["O", 0.1147, 0.9243, 0.9075], ["Hf", 0.9296, 0.6537, 0.7081], ["Ca", 0.3833, 0.234, 0.7459], ["O", 0.1808, 0.1877, 0.7234], ["Hf", 0.432, 0.9892, 0.7013], ["Ca", 0.9884, 0.8451, 0.6391]]}, "structure_after_r2scan": {"lattice_angstrom": [[9.228, 5.328, 0.0], [-9.228, 5.328, 0.0], [0.0, 0.0, 47.22]], "sites_fractional": [["Si", 0.0016, 0.503, 0.5826], ["Si", 0.1652, 0.8343, 0.5813], ["Si", 0.9962, 0.0023, 0.5793], ["Si", 0.1619, 0.3306, 0.5821], ["Si", 0.3368, 0.6731, 0.5829], ["Si", 0.3257, 0.1649, 0.5795], ["Si", 0.4969, 0.4984, 0.5714], ["Si", 0.6656, 0.8367, 0.5809], ["Si", 0.4952, 0.0047, 0.581], ["Si", 0.6655, 0.3327, 0.5803], ["Si", 0.8289, 0.6631, 0.582], ["Si", 0.8318, 0.1665, 0.5809], ["C", 0.168, 0.6679, 0.5681], ["C", 0.3294, 0.0008, 0.5666], ["C", 0.1636, 0.1685, 0.5664], ["C", 0.3296, 0.5003, 0.5686], ["C", 0.4993, 0.8375, 0.5678], ["C", 0.4977, 0.3315, 0.5664], ["C", 0.6646, 0.6671, 0.5669], ["C", 0.8302, 0.0008, 0.5665], ["C", 0.6657, 0.1672, 0.5673], ["C", 0.8327, 0.5, 0.568], ["C", 0.9958, 0.8323, 0.568], ["C", 0.999, 0.3348, 0.568], ["Si", 0.1672, 0.6672, 0.528], ["Si", 0.332, 0.9993, 0.5272], ["Si", 0.1654, 0.1665, 0.527], ["Si", 0.3314, 0.5, 0.5267], ["Si", 0.4996, 0.8349, 0.5278], ["Si", 0.4999, 0.3322, 0.526], ["Si", 0.6673, 0.6674, 0.5263], ["Si", 0.8323, 0.0006, 0.5271], ["Si", 0.6672, 0.1665, 0.5274], ["Si", 0.8342, 0.5001, 0.5278], ["Si", 0.9995, 0.8327, 0.5277], ["Si", 0.9995, 0.3332, 0.5279], ["C", 0.1667, 0.5, 0.5138], ["C", 0.3333, 0.8333, 0.5138], ["C", 0.1667, 1.0, 0.5138], ["C", 0.3333, 0.3333, 0.5138], ["C", 0.5, 0.6667, 0.5138], ["C", 0.5, 0.1667, 0.5138], ["C", 0.6667, 0.5, 0.5138], ["C", 0.8333, 0.8333, 0.5138], ["C", 0.6667, 1.0, 0.5138], ["C", 0.8333, 0.3333, 0.5138], ["C", 0.0, 0.6667, 0.5138], ["C", 0.0, 0.1667, 0.5138], ["Si", 0.1667, 0.5, 0.4737], ["Si", 0.3333, 0.8333, 0.4737], ["Si", 0.1667, 1.0, 0.4737], ["Si", 0.3333, 0.3333, 0.4737], ["Si", 0.5, 0.6667, 0.4737], ["Si", 0.5, 0.1667, 0.4737], ["Si", 0.6667, 0.5, 0.4737], ["Si", 0.8333, 0.8333, 0.4737], ["Si", 0.6667, 1.0, 0.4737], ["Si", 0.8333, 0.3333, 0.4737], ["Si", 0.0, 0.6667, 0.4737], ["Si", 0.0, 0.1667, 0.4737], ["C", 0.1667, 0.6667, 0.4604], ["C", 0.3333, 0.0, 0.4604], ["C", 0.1667, 0.1667, 0.4604], ["C", 0.3333, 0.5, 0.4604], ["C", 0.5, 0.8333, 0.4604], ["C", 0.5, 0.3333, 0.4604], ["C", 0.6667, 0.6667, 0.4604], ["C", 0.8333, 0.0, 0.4604], ["C", 0.6667, 0.1667, 0.4604], ["C", 0.8333, 0.5, 0.4604], ["C", 0.0, 0.8333, 0.4604], ["C", 0.0, 0.3333, 0.4604], ["Si", 0.1667, 0.6667, 0.4204], ["Si", 0.3333, 0.0, 0.4204], ["Si", 0.1667, 0.1667, 0.4204], ["Si", 0.3333, 0.5, 0.4204], ["Si", 0.5, 0.8333, 0.4204], ["Si", 0.5, 0.3333, 0.4204], ["Si", 0.6667, 0.6667, 0.4204], ["Si", 0.8333, 0.0, 0.4204], ["Si", 0.6667, 0.1667, 0.4204], ["Si", 0.8333, 0.5, 0.4204], ["Si", 0.0, 0.8333, 0.4204], ["Si", 0.0, 0.3333, 0.4204], ["C", 1.0, 0.5, 0.4072], ["C", 0.1667, 0.8333, 0.4072], ["C", 0.0, 0.0, 0.4072], ["C", 0.1667, 0.3333, 0.4072], ["C", 0.3333, 0.6667, 0.4072], ["C", 0.3333, 0.1667, 0.4072], ["C", 0.5, 0.5, 0.4072], ["C", 0.6667, 0.8333, 0.4072], ["C", 0.5, 1.0, 0.4072], ["C", 0.6667, 0.3333, 0.4072], ["C", 0.8333, 0.6667, 0.4072], ["C", 0.8333, 0.1667, 0.4072], ["Si", 1.0, 0.5, 0.3671], ["Si", 0.1667, 0.8333, 0.3671], ["Si", 0.0, 0.0, 0.3671], ["Si", 0.1667, 0.3333, 0.3671], ["Si", 0.3333, 0.6667, 0.3671], ["Si", 0.3333, 0.1667, 0.3671], ["Si", 0.5, 0.5, 0.3671], ["Si", 0.6667, 0.8333, 0.3671], ["Si", 0.5, 1.0, 0.3671], ["Si", 0.6667, 0.3333, 0.3671], ["Si", 0.8333, 0.6667, 0.3671], ["Si", 0.8333, 0.1667, 0.3671], ["C", 0.1667, 0.6667, 0.3537], ["C", 0.3333, 0.0, 0.3537], ["C", 0.1667, 0.1667, 0.3537], ["C", 0.3333, 0.5, 0.3537], ["C", 0.5, 0.8333, 0.3537], ["C", 0.5, 0.3333, 0.3537], ["C", 0.6667, 0.6667, 0.3537], ["C", 0.8333, 0.0, 0.3537], ["C", 0.6667, 0.1667, 0.3537], ["C", 0.8333, 0.5, 0.3537], ["C", 0.0, 0.8333, 0.3537], ["C", 0.0, 0.3333, 0.3537], ["H", 0.1667, 0.6667, 0.3311], ["H", 0.3333, 0.0, 0.3311], ["H", 0.1667, 0.1667, 0.3311], ["H", 0.3333, 0.5, 0.3311], ["H", 0.5, 0.8333, 0.3311], ["H", 0.5, 0.3333, 0.3311], ["H", 0.6667, 0.6667, 0.3311], ["H", 0.8333, 0.0, 0.3311], ["H", 0.6667, 0.1667, 0.3311], ["H", 0.8333, 0.5, 0.3311], ["H", 0.0, 0.8333, 0.3311], ["H", 0.0, 0.3333, 0.3311], ["Si", 0.009, 0.5004, 0.9996], ["Si", 0.1648, 0.8318, 0.9991], ["Si", 0.994, 0.9924, 0.999], ["Si", 0.1691, 0.3311, 0.0001], ["Si", 0.3415, 0.6726, 0.0015], ["Si", 0.3351, 0.1658, 0.0006], ["Si", 0.5025, 0.4987, 0.0009], ["Si", 0.6687, 0.8319, 0.0002], ["Si", 0.502, 0.9997, 0.0004], ["Si", 0.6676, 0.3307, 0.9988], ["Si", 0.8318, 0.6645, 0.9992], ["Si", 0.8364, 0.1651, 0.0001], ["C", 0.171, 0.669, 0.0132], ["C", 0.3332, 0.9982, 0.0128], ["C", 0.165, 0.1619, 0.0125], ["C", 0.3357, 0.5, 0.0132], ["C", 0.5057, 0.8362, 0.0142], ["C", 0.5025, 0.3325, 0.0134], ["C", 0.6672, 0.6651, 0.0134], ["C", 0.8334, 0.9982, 0.0134], ["C", 0.6694, 0.1671, 0.0127], ["C", 0.8364, 0.4984, 0.0114], ["C", 0.9984, 0.8301, 0.013], ["C", 0.0026, 0.3317, 0.0133], ["Si", 0.1672, 0.6673, 0.0532], ["Si", 0.3328, 0.9992, 0.053], ["Si", 0.1656, 0.1652, 0.0529], ["Si", 0.3336, 0.4999, 0.0533], ["Si", 0.5013, 0.8341, 0.0537], ["Si", 0.5008, 0.3332, 0.0534], ["Si", 0.6668, 0.6666, 0.0534], ["Si", 0.8332, 0.9996, 0.0533], ["Si", 0.6673, 0.167, 0.053], ["Si", 0.8338, 0.4995, 0.0525], ["Si", 0.9996, 0.8327, 0.053], ["Si", 0.0003, 0.3329, 0.0532], ["C", 0.1667, 0.5, 0.0665], ["C", 0.3333, 0.8333, 0.0665], ["C", 0.1667, 1.0, 0.0665], ["C", 0.3333, 0.3333, 0.0665], ["C", 0.5, 0.6667, 0.0665], ["C", 0.5, 0.1667, 0.0665], ["C", 0.6667, 0.5, 0.0665], ["C", 0.8333, 0.8333, 0.0665], ["C", 0.6667, 1.0, 0.0665], ["C", 0.8333, 0.3333, 0.0665], ["C", 0.0, 0.6667, 0.0665], ["C", 0.0, 0.1667, 0.0665], ["Si", 0.1667, 0.5, 0.1066], ["Si", 0.3333, 0.8333, 0.1066], ["Si", 0.1667, 1.0, 0.1066], ["Si", 0.3333, 0.3333, 0.1066], ["Si", 0.5, 0.6667, 0.1066], ["Si", 0.5, 0.1667, 0.1066], ["Si", 0.6667, 0.5, 0.1066], ["Si", 0.8333, 0.8333, 0.1066], ["Si", 0.6667, 1.0, 0.1066], ["Si", 0.8333, 0.3333, 0.1066], ["Si", 0.0, 0.6667, 0.1066], ["Si", 0.0, 0.1667, 0.1066], ["C", 0.1667, 0.6667, 0.12], ["C", 0.3333, 0.0, 0.12], ["C", 0.1667, 0.1667, 0.12], ["C", 0.3333, 0.5, 0.12], ["C", 0.5, 0.8333, 0.12], ["C", 0.5, 0.3333, 0.12], ["C", 0.6667, 0.6667, 0.12], ["C", 0.8333, 0.0, 0.12], ["C", 0.6667, 0.1667, 0.12], ["C", 0.8333, 0.5, 0.12], ["C", 0.0, 0.8333, 0.12], ["C", 0.0, 0.3333, 0.12], ["Si", 0.1667, 0.6667, 0.16], ["Si", 0.3333, 0.0, 0.16], ["Si", 0.1667, 0.1667, 0.16], ["Si", 0.3333, 0.5, 0.16], ["Si", 0.5, 0.8333, 0.16], ["Si", 0.5, 0.3333, 0.16], ["Si", 0.6667, 0.6667, 0.16], ["Si", 0.8333, 0.0, 0.16], ["Si", 0.6667, 0.1667, 0.16], ["Si", 0.8333, 0.5, 0.16], ["Si", 0.0, 0.8333, 0.16], ["Si", 0.0, 0.3333, 0.16], ["C", 1.0, 0.5, 0.1732], ["C", 0.1667, 0.8333, 0.1732], ["C", 0.0, 0.0, 0.1732], ["C", 0.1667, 0.3333, 0.1732], ["C", 0.3333, 0.6667, 0.1732], ["C", 0.3333, 0.1667, 0.1732], ["C", 0.5, 0.5, 0.1732], ["C", 0.6667, 0.8333, 0.1732], ["C", 0.5, 1.0, 0.1732], ["C", 0.6667, 0.3333, 0.1732], ["C", 0.8333, 0.6667, 0.1732], ["C", 0.8333, 0.1667, 0.1732], ["Si", 1.0, 0.5, 0.2133], ["Si", 0.1667, 0.8333, 0.2133], ["Si", 0.0, 0.0, 0.2133], ["Si", 0.1667, 0.3333, 0.2133], ["Si", 0.3333, 0.6667, 0.2133], ["Si", 0.3333, 0.1667, 0.2133], ["Si", 0.5, 0.5, 0.2133], ["Si", 0.6667, 0.8333, 0.2133], ["Si", 0.5, 1.0, 0.2133], ["Si", 0.6667, 0.3333, 0.2133], ["Si", 0.8333, 0.6667, 0.2133], ["Si", 0.8333, 0.1667, 0.2133], ["C", 0.1667, 0.6667, 0.2266], ["C", 0.3333, 0.0, 0.2266], ["C", 0.1667, 0.1667, 0.2266], ["C", 0.3333, 0.5, 0.2266], ["C", 0.5, 0.8333, 0.2266], ["C", 0.5, 0.3333, 0.2266], ["C", 0.6667, 0.6667, 0.2266], ["C", 0.8333, 0.0, 0.2266], ["C", 0.6667, 0.1667, 0.2266], ["C", 0.8333, 0.5, 0.2266], ["C", 0.0, 0.8333, 0.2266], ["C", 0.0, 0.3333, 0.2266], ["H", 0.1667, 0.6667, 0.2493], ["H", 0.3333, 0.0, 0.2493], ["H", 0.1667, 0.1667, 0.2493], ["H", 0.3333, 0.5, 0.2493], ["H", 0.5, 0.8333, 0.2493], ["H", 0.5, 0.3333, 0.2493], ["H", 0.6667, 0.6667, 0.2493], ["H", 0.8333, 0.0, 0.2493], ["H", 0.6667, 0.1667, 0.2493], ["H", 0.8333, 0.5, 0.2493], ["H", 0.0, 0.8333, 0.2493], ["H", 0.0, 0.3333, 0.2493], ["O", 0.8108, 0.7902, 0.9104], ["Ca", 0.8258, 0.3541, 0.6446], ["O", 0.9435, 0.5373, 0.8505], ["Hf", 0.7953, 0.0145, 0.934], ["O", 0.3288, 0.1754, 0.6135], ["O", 0.6255, 0.4945, 0.9141], ["O", 0.9324, 0.2534, 0.6713], ["Ca", 0.1919, 0.7664, 0.7642], ["O", 0.2824, 0.9804, 0.7278], ["Hf", 0.4286, 0.8659, 0.9333], ["O", 0.5659, 0.2474, 0.7186], ["O", 0.6159, 0.0007, 0.7166], ["O", 0.9646, 0.8964, 0.7264], ["O", 0.9393, 0.5965, 0.913], ["Ca", 0.1879, 0.6889, 0.6451], ["O", 0.3929, 0.5312, 0.9198], ["O", 0.3641, 0.8143, 0.6799], ["O", 0.2484, 0.7001, 0.9208], ["Ca", 0.1971, 0.32, 0.8841], ["Hf", 0.4713, 0.1809, 0.6411], ["O", 0.5137, 0.4957, 0.9654], ["O", 0.8422, 0.1617, 0.9653], ["O", 0.8135, 0.9947, 0.8505], ["Ca", 0.1177, 0.5915, 0.8844], ["O", 0.3222, 0.0781, 0.6736], ["O", 0.2065, 0.8229, 0.8622], ["Ca", 0.8598, 0.3554, 0.9346], ["O", 0.1564, 0.3237, 0.6169], ["O", 0.5868, 0.7301, 0.6732], ["Hf", 0.4998, 0.3301, 0.9396], ["O", 0.0048, 0.5077, 0.617], ["O", 0.3871, 0.1969, 0.793], ["O", 0.9666, 0.6507, 0.7489], ["O", 0.9737, 0.9756, 0.9641], ["O", 0.5527, 0.9828, 0.7979], ["O", 0.7413, 0.1372, 0.9128], ["Hf", 0.0651, 0.7413, 0.8325], ["Hf", 0.8264, 0.0848, 0.808], ["Ca", 0.7722, 0.2349, 0.7063], ["O", 0.5959, 0.1287, 0.6677], ["O", 0.5028, 0.997, 0.9661], ["Hf", 0.6034, 0.6604, 0.9324], ["O", 0.9696, 0.0906, 0.9078], ["Ca", 0.443, 0.65, 0.7121], ["O", 0.6637, 0.799, 0.7463], ["O", 0.1432, 0.0904, 0.8599], ["O", 0.8064, 0.2371, 0.8306], ["Ca", 0.9895, 0.1036, 0.7515], ["Hf", 0.0104, 0.4161, 0.8249], ["O", 0.3497, 0.2199, 0.9074], ["Hf", 0.4179, 0.0525, 0.8111], ["Ca", 0.6558, 0.0815, 0.8699], ["O", 0.6729, 0.8273, 0.9651], ["Ca", 0.5887, 0.6074, 0.6364], ["O", 0.0906, 0.6071, 0.8038], ["O", 0.3851, 0.7719, 0.7471], ["O", 0.7437, 0.6431, 0.7081], ["O", 0.7913, 0.1062, 0.766], ["Hf", 0.9387, 0.9495, 0.8755], ["O", 0.9154, 0.7804, 0.8503], ["O", 0.8089, 0.6566, 0.6162], ["Ca", 0.8341, 0.7601, 0.7634], ["O", 0.9267, 0.9678, 0.7924], ["Hf", 0.5861, 0.922, 0.7559], ["O", 0.8219, 0.6657, 0.9644], ["Hf", 0.2154, 0.5143, 0.9414], ["O", 0.8386, 0.167, 0.6161], ["O", 0.4603, 0.448, 0.7211], ["O", 0.0662, 0.7916, 0.6803], ["O", 0.6674, 0.8267, 0.6147], ["O", 0.1807, 0.3353, 0.9654], ["Ca", 0.7716, 0.8705, 0.6993], ["O", 0.3447, 0.1798, 0.9659], ["O", 0.3525, 0.6784, 0.6171], ["O", 0.2063, 0.9096, 0.8054], ["O", 0.1531, 0.4437, 0.8524], ["O", 0.1495, 0.8281, 0.9643], ["Hf", 0.9845, 0.766, 0.9358], ["O", 0.9937, 0.0171, 0.6135], ["Ca", 0.5445, 0.8858, 0.6447], ["Hf", 0.6014, 0.4281, 0.6987], ["O", 0.0348, 0.5009, 0.9655], ["O", 0.8287, 0.46, 0.6911], ["O", 0.9984, 0.0226, 0.6706], ["O", 0.6474, 0.3215, 0.6146], ["O", 0.3628, 0.6876, 0.9671], ["Hf", 0.1402, 0.0149, 0.7006], ["O", 0.163, 0.8347, 0.6155], ["O", 0.4499, 0.1059, 0.8508], ["O", 0.5896, 0.841, 0.9168], ["O", 0.0314, 0.2511, 0.8033], ["O", 0.487, 0.0201, 0.6153], ["Hf", 0.999, 0.1722, 0.6412], ["O", 0.5362, 0.3847, 0.6592], ["O", 0.6575, 0.3256, 0.9632], ["O", 0.4336, 0.0027, 0.9046], ["Ca", 0.1521, 0.1325, 0.939], ["Hf", 0.2914, 0.0302, 0.8831], ["Ca", 0.7905, 0.5808, 0.8789], ["O", 0.0778, 0.3991, 0.9119], ["Ca", 0.1498, 0.1152, 0.8122], ["O", 0.1056, 0.9289, 0.9074], ["Hf", 0.9314, 0.6569, 0.7086], ["Ca", 0.3848, 0.2363, 0.7455], ["O", 0.177, 0.1804, 0.7242], ["Hf", 0.4343, 0.0004, 0.6986], ["Ca", 0.9897, 0.8447, 0.639]]}, "definitions": "The barrier for holes is the channel's valence edge less the insulator's, and that for electrons is the insulator's conduction edge less the channel's. By our own rule, the glass's valence edge passes over one filled level for every 20 anions, which in oxides usually puts it 0.2 to 0.7 eV under the highest, and with nitrogen can put it further. Its conduction edge passes over up to as many empty levels that are spread over fewer than ten atoms.", "run_times": ["r²SCAN and HSE06 on the channel's crystal (8 atoms): 8 s on 16 vCPUs (Intel Xeon).", "melt, quench and vibrations of the glass with PET-MAD, 6 runs (105 atoms): 2,150 to 2,675 s each on 4 vCPUs (AMD EPYC).", "r²SCAN relaxation of the glass in the DFT code, 6 runs (105 atoms): 153 to 1,442 s each on 16 vCPUs (AMD EPYC, Intel Xeon).", "levels of the glass in the DFT code, once with HSE06 and twice with dielectric-dependent PBE0, 6 runs (105 atoms): 426 to 1,017 s each on 16 vCPUs (AMD EPYC, Intel Xeon).", "melt and quench of the insulator on the channel with PET-MAD, 10 runs (275 atoms): 620 to 1,022 s each on 16 vCPUs (AMD EPYC, Intel Xeon).", "r²SCAN relaxation of the stack in the DFT code, 10 runs (371 atoms): 249 to 514 s each on 16 vCPUs (AMD EPYC, Intel Xeon)."]}